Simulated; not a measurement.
{"material": "amorphous SiO₂/largely crystalline HfO₂ with an oxide layer of 50% Mg and 50% Ti", "family": "dipole layers between amorphous silica and largely crystalline hafnia", "design": {"dopant": "Mg", "codopant": "Ti", "share": 50}, "added_cations_1e14_per_cm2": {"Mg": 3.63, "Ti": 3.63}, "method": "Learned potentials made this structure. NEP89 quenched the two films, and PET-MAD relaxed them, and then, with every mass set to 25 u, melted the middle of the stack at 5000 K, held it at 3200 K for 4.5 ps, cooled it to 1400 K in 9 ps and then to 100 K, and relaxed it. r²SCAN at 500 eV (PAW, Γ point, dipole correction) then relaxed it for up to 12 steps, towards 0.12 eV/Å. Atoms tagged 0 stayed where the potentials put them, and those tagged 2 moved as one body. The undoped stacks' and crystalline oxides' values were calculated beforehand in the DFT code, with the same PAW files. A threshold shift is the vacuum step of a blank, which is the same stack with a layer of HfO₂, less this stack's.", "check_against_measurements": "This method missed its check: for six elements, differences between mean shifts were 0.32 V off, where 0.25 was allowed and predicting no change gives 0.44. That supports a large change's direction, and not its size. The other quantities are unchecked. Measured with Ti alone, in other stacks: about +0.25 V for 1 nm of its oxide (Maeng et al., Applied Physics Letters 96, 082905, 2010).", "limits": "There is no silicon channel, gate metal or fixed charge, and the layer was put at the interface by hand. The potentials have no explicit long-range electrostatics. PET-MAD's energies favour large dipoles more than r²SCAN's do, so it probably exaggerates differences between layers. The slab's free faces can set its gap. The melt's height is fixed by an assumed volume for each oxide, which the added thickness mostly repeats.", "note": "This is one small glass. Its step scatters from glass to glass by 0.6 to 1.2 V, depending on the layer, so only the mean of many is a prediction. A state's shares are as the DFT code divides it among the atoms, and another division would give other shares.", "zero_of_the_shifts": "The blank only adds HfO₂ to HfO₂, which should shift nothing, yet its vacuum step lies 0.26 ± 0.05 V from that of the stack with no layer, for an unknown cause. So the zero of these shifts is unsure by about that much, and those from the blank were mostly more negative than the measured ones. This layer's mean shift is negative from the blank and positive from the stack with no layer, so the calculation doesn't show which way it moves a threshold.", "threshold_shift_of_all_cells_V": {"mean": -0.203, "standard_error": 0.084, "cells": 128, "mean_from_the_stack_with_no_layer": 0.062}, "r2SCAN": {"vacuum_step_hafnia_less_silica_eV": -0.392, "slab_gap_eV": 3.274, "highest_filled_state_shares": {"O": 0.95, "Si": 0.0, "Hf": 0.04, "Ti": 0.0, "Mg": 0.0}, "lowest_empty_state_shares": {"O": 0.22, "Si": 0.0, "Hf": 0.01, "Ti": 0.76, "Mg": 0.0}, "threshold_shift_V": -0.615, "largest_force_left_eV_per_angstrom": 0.068, "dopants": {"Mg": {"effective_coordination_number": 4.46, "oxygen_bond_angstrom": 2.062, "share_of_its_oxygens_on_Si": 0.42, "share_of_its_oxygens_on_Hf": 0.63}, "Ti": {"effective_coordination_number": 4.2, "oxygen_bond_angstrom": 1.85, "share_of_its_oxygens_on_Si": 0.31, "share_of_its_oxygens_on_Hf": 0.62}}, "Si_O_Si_bridges": 43, "oxygens_on_one_Si": 10, "O_O_bonds": 0}, "structure_from_the_learned_potentials": {"cell_angstrom": [10.5, 10.5, 28.0], "elements": "O Si O Si O O O O O O Si O Si O O O O Si O Si O O O Si O O Si O O O O Si Si Si O O Si O Si O O O O O O O Si Si Si O Si O Si Si O Si O O O O Si O Si Si O O O O O O Si O O Hf O O Hf Hf Hf Hf O Hf O O Hf O Hf Hf Hf Hf O Hf O O O Hf O O Hf Hf O O O O O O O O O O O Hf Hf O O O O O Hf O Hf Hf O Hf Hf O O O Hf O O O O O O O Hf O O O O O O O Ti O O O Ti Mg O O O O Ti O Mg O Mg O Mg O Ti O", "tags": "01110011101001001010010001100110000011100011000111010000011110111111101121121222211212222111122112211222212212121121222121121112222112111112121111111111111111111111", "positions_angstrom": [[3.092, 1.121, 7.37], [4.934, 0.954, 14.303], [5.382, 5.636, 9.502], [5.821, 9.611, 10.626], [2.183, 6.984, 5.578], [3.866, 6.94, 7.619], [1.646, 2.402, 9.127], [10.111, 8.014, 9.869], [5.447, 1.872, 12.904], [9.058, 6.115, 8.288], [2.044, 0.376, 11.173], [5.565, 9.463, 7.211], [1.804, 0.98, 8.335], [0.375, 5.725, 10.284], [3.583, 2.873, 5.556], [0.832, 9.074, 6.217], [9.842, 3.183, 10.063], [8.568, 6.41, 6.777], [1.998, 10.438, 9.581], [7.041, 9.083, 7.773], [3.903, 4.361, 7.853], [9.317, 9.764, 11.236], [1.005, 6.893, 7.89], [4.42, 4.039, 6.338], [9.868, 6.897, 5.888], [6.942, 9.905, 11.835], [4.763, 1.835, 11.394], [9.535, 0.22, 5.209], [8.294, 2.97, 7.838], [8.51, 1.394, 12.559], [3.217, 1.438, 11.527], [8.001, 0.454, 5.742], [0.483, 0.132, 5.944], [3.167, 1.306, 5.765], [6.786, 10.088, 5.004], [8.024, 4.979, 6.155], [1.833, 5.531, 10.996], [6.335, 5.45, 11.91], [7.734, 5.864, 12.671], [7.524, 7.674, 7.019], [7.779, 2.079, 5.563], [0.487, 0.898, 7.39], [6.765, 9.06, 9.386], [8.254, 4.427, 13.243], [7.997, 10.326, 7.271], [5.934, 3.531, 6.545], [3.774, 6.914, 5.975], [8.383, 2.824, 9.459], [0.859, 2.821, 10.468], [4.75, 8.6, 11.237], [7.532, 3.424, 6.487], [6.276, 4.92, 15.618], [3.947, 5.738, 8.726], [5.308, 9.598, 5.614], [4.627, 8.132, 5.263], [0.841, 7.464, 6.366], [4.285, 0.281, 5.197], [8.023, 1.307, 10.004], [5.321, 0.659, 10.389], [0.737, 1.428, 11.422], [8.21, 0.393, 11.344], [4.343, 5.45, 5.511], [10.392, 6.653, 9.06], [6.0, 4.594, 10.573], [7.372, 3.917, 10.066], [2.356, 6.492, 12.173], [1.746, 3.926, 11.244], [2.819, 5.88, 9.787], [10.419, 8.163, 12.772], [1.712, 0.873, 5.132], [9.573, 8.151, 11.402], [4.98, 3.337, 10.829], [3.699, 3.125, 20.99], [6.473, 8.6, 17.74], [0.772, 0.518, 14.296], [8.899, 8.371, 22.944], [3.438, 8.092, 12.787], [10.196, 3.12, 22.572], [2.285, 8.373, 21.471], [4.948, 3.121, 22.574], [6.42, 10.121, 21.182], [6.735, 1.365, 17.208], [5.412, 2.805, 17.781], [8.948, 6.62, 20.986], [9.22, 10.243, 18.917], [8.899, 1.373, 22.944], [10.196, 6.62, 22.572], [10.197, 10.12, 22.573], [7.533, 1.37, 21.468], [1.275, 4.961, 17.528], [0.138, 4.005, 16.2], [3.713, 3.23, 18.843], [0.536, 3.326, 13.455], [8.948, 10.119, 20.987], [3.65, 8.373, 22.947], [9.029, 7.27, 15.647], [7.74, 8.329, 19.321], [3.65, 4.877, 22.948], [2.284, 4.874, 21.472], [6.516, 4.7, 17.654], [7.865, 6.581, 17.302], [0.84, 4.871, 22.994], [3.65, 1.374, 22.947], [8.9, 4.872, 22.945], [1.171, 6.622, 21.183], [2.489, 6.577, 17.31], [8.95, 3.121, 20.986], [6.093, 8.37, 22.992], [2.462, 8.329, 19.347], [6.421, 3.12, 21.183], [7.907, 3.138, 17.296], [4.947, 10.12, 22.573], [3.818, 6.692, 18.811], [2.439, 3.219, 17.311], [6.092, 1.37, 22.995], [10.296, 4.786, 18.928], [1.17, 3.121, 21.185], [1.171, 10.123, 21.184], [7.534, 4.87, 21.469], [7.716, 1.413, 19.321], [2.283, 1.372, 21.472], [9.213, 6.666, 18.847], [4.971, 4.981, 18.909], [7.533, 8.371, 21.469], [3.583, 10.004, 18.794], [5.286, 6.862, 17.113], [5.358, 10.424, 17.695], [3.699, 10.122, 20.989], [4.947, 6.62, 22.572], [6.42, 6.62, 21.182], [3.699, 6.624, 20.988], [7.767, 4.883, 19.315], [6.894, 8.339, 15.674], [0.842, 8.371, 22.996], [7.952, 10.166, 17.354], [10.256, 1.418, 18.621], [9.151, 3.05, 18.892], [2.486, 4.895, 19.341], [10.265, 8.794, 15.552], [0.842, 1.37, 22.996], [10.226, 8.534, 18.754], [6.092, 4.87, 22.994], [2.312, 10.076, 17.28], [2.994, 1.383, 19.347], [5.871, 6.655, 15.333], [2.084, 9.611, 12.14], [2.326, 8.379, 14.454], [6.346, 1.328, 15.171], [0.813, 9.146, 14.059], [6.404, 8.774, 13.695], [3.662, 1.497, 15.03], [9.92, 6.014, 14.507], [7.449, 6.891, 13.936], [4.84, 7.213, 13.966], [9.903, 4.189, 14.58], [9.095, 2.412, 14.719], [2.291, 1.356, 16.325], [10.4, 6.629, 17.132], [1.278, 8.298, 17.443], [4.953, 8.379, 19.059], [7.329, 2.583, 13.77], [4.868, 9.932, 13.769], [10.232, 1.726, 13.465], [8.491, 6.923, 11.629]]}, "structure_after_r2SCAN": {"cell_angstrom": [10.5, 10.5, 28.0], "elements": "O Si O Si O O O O O O Si O Si O O O O Si O Si O O O Si O O Si O O O O Si Si Si O O Si O Si O O O O O O O Si Si Si O Si O Si Si O Si O O O O Si O Si Si O O O O O O Si O O Hf O O Hf Hf Hf Hf O Hf O O Hf O Hf Hf Hf Hf O Hf O O O Hf O O Hf Hf O O O O O O O O O O O Hf Hf O O O O O Hf O Hf Hf O Hf Hf O O O Hf O O O O O O O Hf O O O O O O O Ti O O O Ti Mg O O O O Ti O Mg O Mg O Mg O Ti O", "tags": "01110011101001001010010001100110000011100011000111010000011110111111101121121222211212222111122112211222212212121121222121121112222112111112121111111111111111111111", "positions_angstrom": [[3.092, 1.121, 7.37], [4.773, 1.125, 14.078], [5.416, 5.696, 9.432], [5.726, 9.721, 10.494], [2.183, 6.984, 5.578], [3.866, 6.94, 7.619], [1.632, 2.416, 9.12], [10.049, 8.077, 9.826], [5.394, 1.963, 12.677], [9.058, 6.115, 8.288], [1.954, 0.444, 11.13], [5.565, 9.463, 7.211], [1.804, 0.98, 8.335], [0.369, 5.804, 10.286], [3.583, 2.873, 5.556], [0.832, 9.074, 6.217], [9.811, 3.249, 10.026], [8.568, 6.41, 6.777], [1.938, 10.432, 9.566], [7.041, 9.083, 7.773], [3.903, 4.361, 7.853], [9.218, 9.723, 11.36], [1.005, 6.893, 7.89], [4.42, 4.039, 6.338], [9.868, 6.897, 5.888], [6.809, 10.017, 11.741], [4.688, 1.915, 11.197], [9.535, 0.22, 5.209], [8.294, 2.97, 7.838], [8.446, 1.475, 12.453], [3.169, 1.458, 11.414], [8.001, 0.454, 5.742], [0.483, 0.132, 5.944], [3.167, 1.306, 5.765], [6.786, 10.088, 5.004], [8.024, 4.979, 6.155], [1.813, 5.565, 11.003], [6.284, 5.428, 11.847], [7.684, 5.851, 12.588], [7.524, 7.674, 7.019], [7.779, 2.079, 5.563], [0.487, 0.898, 7.39], [6.757, 9.084, 9.372], [8.171, 4.42, 13.207], [7.997, 10.326, 7.271], [5.934, 3.531, 6.545], [3.774, 6.914, 5.975], [8.369, 2.809, 9.445], [0.818, 2.873, 10.437], [4.582, 8.769, 11.052], [7.532, 3.424, 6.487], [6.016, 5.064, 15.336], [3.947, 5.738, 8.726], [5.308, 9.598, 5.614], [4.627, 8.132, 5.263], [0.841, 7.464, 6.366], [4.285, 0.281, 5.197], [8.076, 1.26, 9.916], [5.282, 0.772, 10.176], [0.666, 1.494, 11.392], [8.162, 0.407, 11.301], [4.343, 5.45, 5.511], [10.374, 6.698, 9.05], [5.954, 4.606, 10.496], [7.302, 3.837, 10.065], [2.342, 6.566, 12.131], [1.657, 3.966, 11.277], [2.824, 5.816, 9.792], [10.399, 8.065, 12.733], [1.712, 0.873, 5.132], [9.532, 8.111, 11.381], [4.833, 3.425, 10.641], [3.447, 3.401, 20.637], [6.241, 8.894, 17.41], [0.728, 0.649, 14.245], [8.647, 8.648, 22.591], [3.362, 8.226, 12.678], [9.944, 3.396, 22.219], [2.033, 8.649, 21.118], [4.696, 3.397, 22.221], [6.168, 10.397, 20.829], [6.528, 1.614, 16.999], [5.146, 3.036, 17.5], [8.696, 6.896, 20.633], [9.012, 10.534, 18.589], [8.647, 1.65, 22.591], [9.944, 6.896, 22.219], [9.945, 10.396, 22.22], [7.281, 1.647, 21.116], [1.055, 5.237, 17.317], [-0.416, 4.03, 16.467], [3.443, 3.473, 18.487], [0.433, 3.404, 13.671], [8.696, 10.396, 20.634], [3.398, 8.65, 22.594], [8.918, 7.412, 15.377], [7.474, 8.541, 18.961], [3.398, 5.154, 22.595], [2.032, 5.15, 21.12], [6.249, 4.909, 17.38], [7.694, 6.705, 16.898], [0.588, 5.147, 22.641], [3.398, 1.65, 22.594], [8.648, 5.149, 22.592], [0.919, 6.899, 20.83], [2.296, 6.815, 16.981], [8.698, 3.397, 20.633], [5.841, 8.646, 22.639], [2.218, 8.594, 18.99], [6.169, 3.396, 20.83], [7.614, 3.394, 16.963], [4.695, 10.396, 22.22], [3.607, 6.962, 18.479], [2.196, 3.529, 16.928], [5.84, 1.647, 22.642], [10.102, 5.133, 18.791], [0.918, 3.397, 20.832], [0.919, 10.399, 20.831], [7.282, 5.147, 21.116], [7.495, 1.686, 18.96], [2.031, 1.648, 21.12], [8.963, 6.92, 18.547], [4.704, 5.226, 18.608], [7.281, 8.648, 21.116], [3.338, 10.274, 18.447], [5.13, 7.094, 16.826], [5.117, 10.683, 17.383], [3.447, 10.398, 20.636], [4.695, 6.896, 22.219], [6.168, 6.897, 20.829], [3.447, 6.9, 20.635], [7.537, 5.148, 18.965], [6.787, 8.57, 15.384], [0.59, 8.647, 22.643], [7.724, 10.414, 17.048], [10.05, 1.69, 18.323], [9.011, 3.387, 18.458], [2.238, 5.161, 19.004], [10.146, 8.963, 15.338], [0.59, 1.646, 22.643], [9.97, 8.806, 18.444], [5.84, 5.146, 22.641], [2.103, 10.314, 16.918], [2.718, 1.648, 18.986], [5.806, 6.813, 15.109], [1.915, 9.697, 12.108], [2.256, 8.465, 14.357], [6.165, 1.464, 14.946], [0.77, 9.244, 13.916], [6.264, 9.008, 13.525], [3.491, 1.746, 14.707], [9.843, 5.963, 14.48], [7.434, 6.931, 13.798], [4.862, 7.407, 13.676], [9.64, 4.181, 14.707], [8.912, 2.361, 14.688], [2.035, 1.547, 15.901], [10.229, 6.864, 16.906], [1.063, 8.549, 17.176], [4.707, 8.65, 18.715], [7.208, 2.625, 13.62], [4.659, 10.084, 13.582], [10.13, 1.815, 13.455], [8.471, 6.853, 11.519]]}, "run_times": ["melt and quench of 2 cells with the learned potential PET-MAD, 64 runs (164 atoms): 3,174 to 5,339 s each on 4 vCPUs (AMD EPYC, Intel Xeon).", "r²SCAN relaxation, 128 runs (164 atoms): 105 to 850 s each on 16 vCPUs (AMD EPYC, Intel Xeon).", "HSE06 single point, 4 runs (164 atoms): 424 to 1,184 s each on 16 vCPUs (AMD EPYC, Intel Xeon)."]}